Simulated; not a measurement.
{"formula": "Ba2Cu2Al", "space_group": "R-3m", "property": "one free layer's structure and bands, and the energy to peel it off the crystal", "method": {"name": "r²SCAN+rVV10", "program": "dft", "known_error": "In our tests its exfoliation energies lay within the wide scatter of measurements for three crystals and 35% under the one measurement for a fourth, and of gapless layers only graphene has been compared, whose work function it put 0.3 eV too low."}, "notes": ["Those differ slightly, which adds to the error of any difference between the runs, and can by itself fail a check.", "The layer's values leave out spin–orbit coupling.", "The layer was relaxed with about 14 Å of vacuum between its images, keeping its symmetry, and wasn't tested for distortions or unstable vibrations. Its cell is converged to about 0.3% by its stress, with any steps made between relaxations in fixed cells.", "The space group and the ground state are the bulk crystal's, as are the sizes of the errors in the later notes, though their warnings about the method hold for the layer too."], "caution": "Some of these results are doubtful; see the notes after them.", "values": {"exfoliation_energy_meV_per_Å2": 41.4, "exfoliation_energy_meV_per_atom": 133, "exfoliation_energy_from_a_better_stacking_meV_per_Å2": 43.8, "layer_band_gap_eV": 0.0, "layer_states_at_fermi_level_per_eV_per_atom": 0.65, "layer_work_function_eV": 2.72, "layer_magnetic_order": null, "layer_thickness_between_outermost_nuclei_Å": 5.25, "layer_strain_when_freed_percent": 1.0, "layer_spacing_in_the_crystal_Å": 9.49, "shortest_contact_between_layers_Å": 4.08}, "structure": {"free_layer": {"layer_group_in_its_standard_setting": "p-3m1", "cell": {"a": 4.353, "b": 4.353, "gamma": 120.0}, "columns": ["element", "x", "y", "height_Å"], "atoms": [["Ba", 0.6667, 0.3333, -2.627], ["Ba", 0.3333, 0.6667, 2.627], ["Cu", 0.3333, 0.6667, -0.378], ["Cu", 0.6667, 0.3333, 0.378], ["Al", 0.0, 0.0, 0.0]], "relaxed_in": "r²SCAN+rVV10"}, "bulk_crystal": {"cell": {"a": 4.308, "c": 28.463}, "sites": [["Ba", "6c", 0, 0, 0.4284], ["Cu", "6c", 0, 0, 0.3205], ["Al", "3a", 0, 0, 0]], "relaxed_in": "r²SCAN+rVV10", "starting_structure": "a calculated one from the Alexandria database"}}, "ground_state": {"method": "r²SCAN+rVV10", "program": "dft", "energy_above_hull_meV_per_atom": 2, "magnetic_order": "ferromagnetic", "kind_of_order_is_decided_in_this_method": false}, "notes_on_the_results": {"notes": ["By an estimate from runs of rigid layers, the crystal would gain 2.4 meV/Å² by sliding its layers to another stacking.", "The crystal's moments died in the free layer, and its values are without them. But its runs passed through a lower state on the way, so it may well be magnetic, and no order is given.", "The shortest contact between the crystal's layers is Ba–Ba, which may be partly a chemical bond, unlike those in the van der Waals crystals of our tests.", "The remaining notes are on the crystal's structure and ground state.", "The magnetic order is undecided, since no order with opposed spins was tried. DFT often gives a metal weak moments that the real one lacks, so this one's may not be real."]}, "run_times": {"this_property": ["r²SCAN+rVV10 single point, 17 runs (5 atoms, 1,183 k-points, spin-polarised): 18 s to 2.0 min each on 16 vCPUs (AMD EPYC), summing to 19 min.", "r²SCAN+rVV10 single point, 4 runs (5 atoms, 169 k-points, cell with vacuum): from 11 s to 4.7 min (spin-polarised) on 4 vCPUs (AMD EPYC), summing to 11 min.", "r²SCAN+rVV10 relaxation in a fixed cell, 3 runs (5 atoms, 169 k-points, spin-polarised, cell with vacuum): from 59 s to 2.1 min (both of those: 3 steps) on 16 vCPUs (AMD EPYC), summing to 4.7 min.", "r²SCAN+rVV10 single point with band energies (5 atoms, 169 k-points, bands at 111 k-points, cell with vacuum): 11 s on 16 vCPUs (AMD EPYC).", "Together these used 7.0 vCPU-hours."]}}